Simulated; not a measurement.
{"formula": "MgPd3Al3", "space_group": "R-3m", "property": "electric field gradients and quadrupole couplings", "method": {"name": "r²SCAN", "program": "our DFT code", "known_error": "In our tests on 74 crystals, 83 quadrupole couplings of various elements lay typically 10% from the measured ones, and within 25% four times in five, though small ones can be far off."}, "notes": ["The gradients are for atoms at rest. Vzz is the tensor's principal value of largest size. A coupling is the size of eQVzz/h, for the isotope's tabulated quadrupole moment Q (Stone, IAEA, INDC(NDS)-0833, 2021).", "The gradient at Pd is what is left of large parts that cancel. In our repeats of gradients over 0.3 × 10²¹ V/m² that passed our other checks, our DFT code's and VASP's sizes differed by over a quarter at 3 of 36 sites of Pd and 12 of 55 of Pt."], "caution": "Some of these results are doubtful; see the notes after them.", "values": {"sites": {"Mg": {"Vzz_1e21_V_per_m2": 2.21, "asymmetry": 0.0, "isotope": "25Mg", "quadrupole_coupling_size_MHz": 10.6, "highest_NQR_line_MHz": 3.18}, "Pd": {"Vzz_1e21_V_per_m2": 3.23, "asymmetry": 0.14, "isotope": "105Pd", "quadrupole_coupling_size_MHz": 51.6, "highest_NQR_line_MHz": 15.4}, "Al": {"Vzz_1e21_V_per_m2": 2.64, "asymmetry": 0.58, "Vzz_axis": "at 68° to its shortest bond (to Pd)", "isotope": "27Al", "quadrupole_coupling_size_MHz": 9.36, "highest_NQR_line_MHz": 2.65}}}, "structure": {"cell": {"a": 8.68, "c": 5.167}, "sites": [["Mg", "3a", 0, 0, 0], ["Pd", "9d", 0.5, 0, 0.5], ["Al", "9e", 0.5, 0, 0]], "relaxed_in": "r²SCAN", "starting_structure": "a calculated one from the Alexandria database"}, "ground_state": {"method": "r²SCAN", "program": "our DFT code", "energy_above_hull_meV_per_atom": 110, "magnetic_order": "none"}, "notes_on_the_results": {"notes": ["By Löwdin's projections, Al's p orbital along the axis of Vzz holds 0.70 electrons, and the two across it 0.84 each on average. These counts move charge from anions to cations, so they compare only between sites with like neighbours, and to about 0.03 electron. In our tests an imbalance of under 0.2 electron followed the gradient poorly.", "At Mg and Pd, a coarser mesh of k-points may change the gradient by up to a quarter, or by 0.04 × 10²¹ V/m² where it is small."]}, "run_times": {"this_property": ["Our DFT code, r²SCAN single point with electric field gradients (7 atoms, 16×16×16 k-mesh): 13 s on 16 vCPUs (AMD EPYC).", "Our DFT code, r²SCAN single point with electric field gradients (7 atoms, 12×12×12 k-mesh): 12 s on 4 vCPUs (AMD EPYC).", "Our DFT code, r²SCAN single point (7 atoms, 10×10×10 k-mesh): 13 s on 4 vCPUs (AMD EPYC).", "Together these used 5.1 vCPU-minutes."]}}